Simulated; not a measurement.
{"step": "AlH3(N(CH3)3)* → AlH3* + N(CH3)3*", "covered_by": "CO*, 8 in the cell, or 7.4 a nm²", "face": "RuAl(100)", "about": "Part of a network of reactions for the thermal atomic layer deposition of RuAl on itself. The slab was cut from the crystal at rev-vdW-DF2's lattice (a = 2.993 Å), and is 8.8 Å thick, with its lowest 57% of atoms held and Al outermost. In rev-vdW-DF2 it had the lowest surface energy of 8 endings of 5 low-index faces that aren't polar, each in its smallest cell, at chemical potentials midway between those of the film's equilibria with its two neighbouring solids. In rev-vdW-DF2's tests of this slab with Cl, CO and an adatom, a finer k-mesh than the energies' moved an energy of adsorption by up to 0.02 eV (0.9%), a wider cell (where the site was the same) by 0.02 eV (0.9%), and more held layers by 0.02 eV (1.2%), where the percentages are of those energies' mean size.", "method": "Plane-wave PAW DFT in our DFT code. rev-vdW-DF2 made the structures and vibrations, from starts that learned potentials proposed, and r²SCAN+rVV10, optB88-vdW and RPBE are single points on those structures. optB88-vdW is close kin to rev-vdW-DF2, so their agreement shows little. RPBE has no dispersion, so it binds large fragments too weakly, to the slab and to each other. A star marks what is adsorbed. Energies are electronic, with no zero-point energy unless they say so. PET-MAD ran with D3 dispersion. The slab is Al48Ru36, with its lowest 48 atoms held, in a cell of 1.07 nm² by 30 Å, with a dipole correction. Its k-mesh is 2×2 shifted for structures and 3×3 for energies, which are extrapolated from a Gaussian smearing of 0.2 eV. Each energy had a search for lower electronic states. rev-vdW-DF2's also tested for a magnet, and the other methods have spin only where it found one. In a bond or a structure the slab's atoms are marked (s) and the layer's (l), and z is from the slab's highest atom under the layer alone. Atoms count as bonded within 1.22 times the sum of their covalent radii plus 0.1 Å, and hollows of different stacking aren't told apart. Wavenumbers are with the slab held still, so by the reduced mass the stretch of a bond to one of its atoms is too low, by up to about half where that atom is much the lighter. The layer is held still too, so the stretch of a heavy atom's bond to one of its light atoms can be several times too low. The layer's copies are spectators, and whatever the equation names is added to them. Every structure has that same count, which stay whole on the slab but are arranged anew, and its energy is taken against the layer alone, as its own search arranged it, which needn't be the lowest way. What is added can squeeze the spectators into the rest of a small cell, which can cost more than on a wide face at this coverage. Only a metal atom that is added, bare or in a complex, may bond to spectators, and not if one of its ligands is their like. Any other bond to one counts as another species, and so as another step. Whether such a layer would form, or last at a process's temperature, isn't tested here. Each reactant and product is at its lowest found, in a cell of its own with the whole layer. But AlH3(N(CH3)3)* was sought by landing the free molecule, so a lower form may lie behind a barrier. A path may pass through such a form, and the values still count from the given one.", "the_layer_alone_in_rev-vdW-DF2": {"copies_by_their_bonds": {"C to 1 Al": 8}}, "search": "The learned potential PET-MAD began 36 scans and 80 guesses with the bonds half made, tried tops in 112 further arrangements of the spectators, and refined the lowest. DFT tried 4 of its lowest paths, and a lower one may exist. Moves between sites, of the spectators too, are taken to be faster than the step.", "known_errors": ["Against 15 barriers of small molecules on Ru, Rh, Ir and NiAl, derived from measurements (three are those of functionals that match molecular beams, one of them RPBE), the mean absolute error was 0.41 eV (46% of the mean size) in rev-vdW-DF2, 0.50 (55%) in r²SCAN+rVV10, 0.35 (39%) in optB88-vdW and 0.16 (18%) in RPBE. On average rev-vdW-DF2 put the 7 from the gas 0.56 eV (77%) too low, the 5 splittings on the surface 0.29 eV (31%) too low and the 3 recombinations 0.28 eV (22%) too high. In rev-vdW-DF2, 29 differences between them of over 0.2 eV (0.87 on average) were 58% off, and 86% had the right sign. So rev-vdW-DF2 missed our pass mark (0.2 eV and 25%, with differences under 50% off and 85% right in sign). RPBE met it. Trends between faces are barely tested. No measured case had a halogen, a precursor or a large ligand, or was on Mo or a silicide.", "In all 26 whole reactions that were checked against tabulated enthalpies (of metal halides, carbonyls and RuO₄), all four methods put the way from the gaseous precursor to the film too far uphill, by a mean 1.6 to 1.9 eV a molecule (47% to 57% of the mean size). Their spread doesn't show this error, and how it's shared among the steps is unknown.", "That check is of clean faces. Among spectators only two values were checked, water's binding among O on Ru and CO's barrier to burning among O on Rh (with 0.44 of a layer, against the measured 0.5), and the mean absolute error was 0.18 eV (20% of the mean size) in rev-vdW-DF2, 0.33 (37%) in r²SCAN+rVV10, 0.18 (21%) in optB88-vdW and 0.27 (30%) in RPBE. These are too few for a pass.", "A lower arrangement may exist. A fragment that is no step's reactant has seldom had such a start.", "Of 161 random states and tops on covered faces, a search twice as long from another seed found one lower by over 0.1 eV for 29 (18%), by 1.12 eV at most, and only a higher one for 25. It found one for 1 of the 2 that had none.", "In 14 random cases with no spin in the narrower cells, VASP's r²SCAN+rVV10 gave the saddles' heights over their two ends within 0.008 eV of this program's on average (1.0% of their mean size), and 0.04 eV at worst."], "outcome": "On the lowest proposed path DFT couldn't converge this step's saddle, so the barrier is only an estimate, which may be too high or too low. The top is no stationary point: DFT relaxed it with its reacting coordinates held where PET-MAD's path was highest, and with springs on any other bond within the adsorbate that was about to part. Its distances from the slab were held too, as a first relaxation slid away from that point or was otherwise unsound. ", "top_above_the_reactants_eV": {"clean": {"rev-vdW-DF2": 0.75, "r²SCAN+rVV10": 0.89, "optB88-vdW": 0.74, "RPBE": 0.61}}, "top_above_the_free_molecule_eV": {"clean": {"rev-vdW-DF2": -1.35, "r²SCAN+rVV10": -1.44, "optB88-vdW": -1.33, "RPBE": -0.67}}, "entrance": "PET-MAD pressed the molecule through the layer onto the slab and lifted it off in several ways, and DFT relaxed only the highest point of the lowest one or two, with the height of its centre held and springs that keep its bonds from stretching far, which can raise it. A point whose layer then moved by over 0.8 Å is passed over, so the easiest way in may be lower. It lay 3.4 Å from the slab, and at -0.36 eV against the free molecule in rev-vdW-DF2. So no clear barrier over the gas was seen, but the potential may hide one further in. The layer moved by up to 0.3 Å in that relaxation, so a point further in may lie higher.", "in_rev-vdW-DF2": {"apart": {"AlH3(N(CH3)3)*": "Al to 4 Al and 1 Ru; H to 1 Al (×3)"}, "at_the_top": {"bonds_to_the_slab_Å": {"Al1–Al(s)": [2.6, 2.62, 2.63, 2.76], "Al1–Ru(s)": [2.63], "H15–Al(s)": [1.83], "H16–Al(s)": [1.82], "H17–Al(s)": [1.82]}, "own_bonds_Å": {"C2–N6": 1.44, "N6–C7": 1.45, "N6–C11": 1.46, "Al1–H15": 1.75, "Al1–H16": 1.75, "Al1–H17": 1.72}, "bader_charge_e": -0.6, "bader_charges_e": {"Al1": 1.83, "C2": 0.36, "N6": -0.96, "C7": 0.34, "C11": 0.34}, "work_function_eV": {"the_layer_alone": 4.66, "with_it": 4.42}, "wavenumbers_cm-1": "28 44 62 78 88 114 204 226 259 266 277 283 344 412 421 575 592 725 822 898 1007 1037 1039 1043 1065 1084 1145 1157 1252 1271 1297 1306 1369 1383 1394 1396 1427 1429 1434 1444 1453 1460 2796 2810 2815 2828 2972 2986 3011 3024 3034", "to_the_nearest_spectators_Å": ["H4–O(l) 2.62", "H13–O(l) 2.62", "H12–O(l) 2.73"]}}, "run_times": ["a search for a fragment's layers with the learned potential PET-MAD (132 atoms): 3,800 s on 16 vCPUs (AMD EPYC).", "anneals by molecular dynamics, and relaxations with a learned potential, and not DFT (100 atoms): 120 s on one shared H100.", "relaxations with a learned potential, and not DFT (100 atoms): 2 s on one shared H100.", "rev-vdW-DF2 relaxation of a slab in our DFT code, 4 runs (100 atoms): 58 to 139 s each on 16 vCPUs (AMD EPYC).", "rev-vdW-DF2 single point on a slab in our DFT code, with a search for lower electronic states, 4 runs (100 to 117 atoms): 116 to 1,214 s each on 16 vCPUs (AMD EPYC, Intel Xeon).", "a search for a fragment's poses with the learned potential PET-MAD (101 atoms): 1,274 s on 16 vCPUs (AMD EPYC).", "a search for a step's saddles with the learned potential PET-MAD, 2 runs (101 to 117 atoms): 1,861 to 3,831 s each on 16 vCPUs (AMD EPYC, Intel Xeon).", "a search for a fragment's poses among spectators with the learned potential PET-MAD (117 atoms): 1,470 s on 16 vCPUs (Intel Xeon).", "rev-vdW-DF2 search for a saddle and its ends in our DFT code, with the learned potential PET-MAD choosing the steps (117 atoms): 1,073 s on 16 vCPUs (AMD EPYC).", "r²SCAN+rVV10 single point on a slab in our DFT code, with a search for lower electronic states, 2 runs (100 to 117 atoms): 126 to 129 s each on 16 vCPUs (AMD EPYC).", "optB88-vdW single point on a slab in our DFT code, with a search for lower electronic states, 2 runs (100 to 117 atoms): 51 to 56 s each on 16 vCPUs (AMD EPYC).", "RPBE single point on a slab in our DFT code, with a search for lower electronic states, 2 runs (100 to 117 atoms): 84 to 87 s each on 16 vCPUs (Intel Xeon).", "rev-vdW-DF2 relaxation of a held top in our DFT code, with the learned potential PET-MAD choosing the steps (117 atoms): 623 s on 16 vCPUs (AMD EPYC).", "rev-vdW-DF2 force constants of an adsorbate by finite differences in our DFT code, 3 runs (117 atoms): 407 to 626 s each on 16 vCPUs (AMD EPYC)."]}